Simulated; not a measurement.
{"formula": "WMoFeB2", "space_group": "Imm2", "property": "Bader charges", "method": {"name": "r²SCAN, with Bader's analysis of the density", "program": "our DFT code", "known_error": "In our tests on over 100 crystals, our DFT code's and VASP's mean charges of an element differed by 0.01 e in the median, and by about 0.3 e at most, in perchlorates, where our DFT code's match a calculation with all the electrons."}, "notes": ["A Bader charge is not an oxidation state: in a salt it's usually smaller, and in an alloy it also counts how the atoms share the space.", "Our own script averages the atoms' charges, and gives any maximum of the density on a bond between two like atoms of a non-metal or metalloid to those atoms.", "Electrons between the atoms, as in an electride, count as an atom's unless the density has a maximum there.", "The values leave out spin–orbit coupling.", "The remaining notes are on the crystal's structure and ground state.", "r²SCAN puts the magnetic metals Cr, Fe and Co too low in energy beside many of their compounds, so one that has been made can seem unstable, most of all where that element is among its competing phases.", "r²SCAN can give a metal moments that are too large, or that the real one lacks, and can choose the wrong order."], "caution": "The crystal's structure or ground state is in some doubt; see the notes after the results.", "structure": {"cell": {"a": 3.12, "b": 4.643, "c": 7.141}, "sites": [["W", "2a", 0, 0, 0], ["Mo", "2a", 0, 0, 0.4066], ["Fe", "2b", 0, 0.5, 0.204], ["B", "4d", 0, 0.3035, 0.7036]], "relaxed_in": "r²SCAN", "starting_structure": "a calculated one from the Open Quantum Materials Database"}, "values": {"mean_charges_e": {"W": 0.82, "Mo": 0.79, "Fe": 0.06, "B": -0.83}, "mean_basin_volumes_Å3": {"W": 13.1, "Mo": 12.4, "Fe": 9.8, "B": 8.2}}, "ground_state": {"method": "r²SCAN", "program": "our DFT code", "energy_above_hull_meV_per_atom": 26, "magnetic_order": "antiferromagnetic"}, "notes_on_the_results": {"notes": ["The remaining notes are on the crystal's structure and ground state.", "In its magnetic order, a distortion strains the crystal by up to 0.3% and shifts atoms by up to 0.01 Å, which is averaged out in the structure that is given."]}, "run_times": {"this_property": ["Our DFT code, r²SCAN single point with Bader charges (10 atoms, 1,024 k-points, spin-polarised): 1.8 min on 16 vCPUs (AMD EPYC)."]}}